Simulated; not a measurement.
{"formula": "RuPd2Pt", "space_group": "P4mm", "property": "relaxed structure and formation energy", "method": {"name": "r²SCAN", "program": "dft", "known_error": "On alloys and other crystals with few anions or none in our tests, it missed measured formation enthalpies by 0.05 eV per atom and volumes by 1.5% on average. Its competing phases and elements may have used any of our builds. Put on one zero, their energies agreed within 0.13 meV per atom in nine of ten, but about one magnetic run in fifty ended in another state."}, "notes": ["A learned potential took the relaxation's first steps, and DFT finished it. No distortion of lower symmetry was looked for, except any that an order of spins or orbitals brings, so the crystal may be unstable against one.", "The values with spin–orbit coupling rest on a further run, with no atom moved. All the others leave it out.", "The hull is built from a list of measured and predicted phases of these elements, in the same method. Most of those were relaxed by a learned potential and then loosely by DFT, which in a few left the potential's cell as it was.", "In our tests the cohesive energies of 22 transition metals missed by 0.4 eV per atom on average, and a compound carries its elements' errors in proportion.", "The states at the Fermi level are averaged over about 0.1 eV.", "A label such as Pd1 counts that element's sites, in the structure's order.", "The formation energy is relative to hcp Ru, fcc Pd (ferromagnetic in r²SCAN, unlike the real metal; the moments lower that metal by about 10 meV per Pd atom) and fcc Pt.", "Our list of phases has no other structure of this formula, so none was compared.", "This is the lowest state found from nine collinear starts."], "structure": {"cell": {"a": 2.742, "c": 7.778}, "sites": [["Ru", "1a", 0, 0, 0], ["Pd", "1a", 0, 0, 0.5001], ["Pd", "1b", 0.5, 0.5, 0.76], ["Pt", "1b", 0.5, 0.5, 0.2379]], "relaxed_in": "r²SCAN", "before_relaxation": {"source": "a calculated one from the Alexandria database", "space_group": "P4mm", "cell": {"a": 2.772, "c": 7.839}, "sites": [["Ru", "1a", 0, 0, 0], ["Pd", "1a", 0, 0, 0.4983], ["Pd", "1b", 0.5, 0.5, 0.7586], ["Pt", "1b", 0.5, 0.5, 0.2369]]}}, "values": {"formation_energy_eV_per_atom": 0.038, "energy_above_hull_meV_per_atom": 62, "cohesive_energy_eV_per_atom": 5.01, "band_gap_eV": 0.0, "states_at_fermi_level_per_eV_per_atom": 1.14, "unenhanced_sommerfeld_coefficient_mJ_per_K2_per_mol_of_atoms": 2.69, "density_g_per_cm3": 14.45, "volume_Å3_per_atom": 14.62, "magnetic_order": "none", "formation_energy_with_spin_orbit_eV_per_atom": 0.037, "band_gap_with_spin_orbit_eV": 0.0, "states_at_fermi_level_with_spin_orbit_per_eV_per_atom": 1.12, "dimensions_of_bonding": 3, "is_polar": true, "nearest_neighbours_Å": {"Ru–Pt": 2.68, "Ru–Pd": 2.69, "Pd–Pd": 2.74}, "neighbours": {"Ru": "4 Pt at 2.68 Å, 4 Pd at 2.69 Å and 4 Ru at 2.74 Å [cuboctahedron]", "Pd1": "8 Pd (4 at 2.74 and 4 at 2.80 Å) and 4 Pt at 2.81 Å [cuboctahedron]", "Pd2": "4 Ru at 2.69 Å and 8 Pd (4 at 2.74 and 4 at 2.80 Å) [cuboctahedron]", "Pt": "4 Ru at 2.68 Å, 4 Pt at 2.74 Å and 4 Pd at 2.81 Å [cuboctahedron]"}, "lowest_mixture_of_other_formulas": [{"formula": "Pd5Pt3", "space_group": "R-3m", "share_of_atoms": 0.5, "formation_energy_eV_per_atom": -0.035, "structure_is_from": "Alexandria"}, {"formula": "Pd3Pt", "space_group": "Cmmm", "share_of_atoms": 0.25, "formation_energy_eV_per_atom": -0.026, "structure_is_by_analogy": true}, {"formula": "Ru", "share_of_atoms": 0.25}], "energy_above_that_mixture_meV_per_atom": 62}, "run_times": {"relaxation_and_ground_state": ["The learned potential PET-MAD, first guess at the structure, which DFT may not use (4 atoms): 14 s on 4 vCPUs (AMD EPYC).", "r²SCAN single point, 21 runs: from 7 s (4 atoms, 588 k-points, light settings) to 3.2 min (16 atoms, 162 k-points, spin-polarised, light settings) on 4 vCPUs (AMD EPYC), summing to 9.9 min.", "r²SCAN single point, 2 runs (8 atoms, 1,734 k-points, spin-polarised): 38 s each on 16 vCPUs (AMD EPYC).", "r²SCAN relaxation (4 atoms, 726 k-points, 5 steps): 13 s on 4 vCPUs (AMD EPYC).", "r²SCAN relaxation, 3 runs (4 atoms, 3,468 k-points, 4 steps): from 13 s to 46 s (spin-polarised) on 16 vCPUs (AMD EPYC), summing to 89 s.", "r²SCAN single point with band energies (4 atoms, 726 k-points, bands at 333 k-points): 19 s on 4 vCPUs (AMD EPYC).", "r²SCAN single point with density of states (4 atoms, 2,250 k-points): 23 s on 4 vCPUs (AMD EPYC).", "r²SCAN+SOC single point with density of states (4 atoms, 2,250 k-points): 21 s on 16 vCPUs (AMD EPYC).", "Together these used 94 vCPU-minutes."]}}